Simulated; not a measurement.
{"formula": "Sc3Ru2Zn", "space_group": "P4/mmm", "property": "optical response and colour of a metal", "method": {"name": "r²SCAN", "program": "dft", "known_error": "In our tests on 21 metals, its reflectance near 633 nm missed the measured one by 4 percentage points in the median, but by 19 to 28 in copper, TiN and AuAl₂, and in an earlier test by 38 in VN."}, "notes": ["The spectrum is that of independent particles, without local fields or spin–orbit coupling. The free electrons' damping isn't calculated, but taken as 0.1 eV. The transitions between bands are smeared by 0.1 eV, and their lifetimes, which would smooth peaks and dips, are left out.", "A reflectance is a flat surface's at normal incidence, and the colour is that of its mirror reflection in daylight. They and ε are means over polarisations. The film is free-standing and has that mean ε, and the sunlight is AM1.5G. The sphere is far smaller than the wavelength, and a value for a range is a mean over photon energy. The dip is the lowest clear local minimum from 390 to 750 nm, and its place is only rough.", "The lowest plasmon is taken as the first energy at which ε₁ rises through zero with an ε₂ under 2, or under 5 if that zero is sharp. The strongest peak of energy loss can lie far higher. Over 8 eV ε₁ often grazes zero, so the plasmon can be many eV wide, and another zero could have counted. Its energy hasn't been tested against measurement."], "values": {"unscreened_plasma_energy_of_free_electrons_eV": 5.71, "least_unscreened_plasma_energy_over_polarisations_eV": 5.66, "polarisation_of_plasmon_and_onset": "none, as they are those of the mean ε", "lowest_plasmon_eV": 12.35, "interband_onset_eV": null, "reflectance_percent": {"450 nm": 43, "550 nm": 45, "633 nm": 46, "650 nm": 45}, "permittivity_at_633_nm": {"ε1": 3.9, "ε2": 14}, "dip_in_reflectance": {"wavelength_nm": 390, "reflectance_percent": 39}, "interband_ε2": {"0.5 eV": 50, "0.75 eV": 16, "1 eV": 7.7, "1.25 eV": 10, "1.5 eV": 10, "2 eV": 14, "3 eV": 12, "5 eV": 11}, "colour_CIELAB": {"L*": 73, "a*": 0, "b*": 2, "C*": 2}, "sunlight_absorbed_by_an_opaque_piece_percent": 44, "daylight_through_a_10_nm_film_percent": 30, "width_of_hyperbolic_range_eV": 0.0, "absorption_of_a_small_sphere_in_water_um2_per_um3": {"400 to 700 nm": 16, "700 to 1350 nm": 9.0}, "mean_interband_ε2_from_800_to_2500_nm": 15}, "structure": {"cell": {"a": 3.243, "c": 9.749}, "sites": [["Sc", "1a", 0, 0, 0], ["Sc", "2g", 0, 0, 0.3168], ["Ru", "2h", 0.5, 0.5, 0.1666], ["Zn", "1d", 0.5, 0.5, 0.5]], "relaxed_in": "r²SCAN", "starting_structure": "a calculated one, made by putting other elements into a structure from the Materials Project or the Crystallography Open Database and relaxing it with the learned potential PET-OMat"}, "ground_state": {"method": "r²SCAN", "program": "dft", "energy_above_hull_meV_per_atom": 1, "magnetic_order": "none"}, "notes_on_the_results": {"notes": ["The DFT code found the electrons' ground state again for the spectrum, with its own PAW datasets, at the structure that an earlier build had relaxed. The spectrum's ε₁ includes, at each photon energy, the part from the empty bands above those that are summed, and from the atoms' cores where their datasets allow that.", "The free electrons' plasma energy is 5.71 eV (5.7 across c and 5.8 along c). The mean ε₁ first rises through zero at 1.54 eV, but with an ε₂ of 11 that is too damped to count as a plasmon. The lowest zero that is sharp, or has little loss, is the plasmon at 12.35 eV.", "Up to 8 eV, the mean ε₂ of the transitions between bands has local peaks of 15 at 2.5 eV and 19 at 3.9 eV. It is already over 1 at 0.3 eV, the lowest energy that is looked at, so no onset is given. A clear window, in which it stays under 1 just above the plasmon, is looked for only where the plasmon lies under 5 eV.", "At 633 nm, by axis, ε is 6.5 + 16i across c and −1.3 + 12i along c. Depending on the polarisation, it reflects 45% across c and 47% along c, a contrast of 2 points.", "Between 0.5 and 5 eV, a small sphere of it in water absorbs with its most prominent peak at 3.00 eV, where its cross-section for each volume is 20 μm² per μm³ and ε is 4.1 + 9.6i for the polarisation that absorbs most. By 5 eV that cross-section has risen further, to 45. The sphere's plasmon needs ε₁ near −3.5 and a small ε₂.", "From 1.49 eV to 2.10 eV, ε₁ is negative for one polarisation and positive for another. But to count as hyperbolic it has to be larger in size than ε₂ in both, and no such range is 0.05 eV wide. Within that stretch it comes nearest at 1.84 eV, where ε is 5.9 + 14i across c and −2.5 + 13i along c."]}, "run_times": {"this_property": ["r²SCAN single point with independent-particle optics (6 atoms, 588 k-points, 57 empty bands, k·p interpolation between 147 of the k-points): 12 s on 16 vCPUs (Intel Xeon)."]}}